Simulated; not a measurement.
{"formula": "FeTe2O5Br", "space_group": "P2_1/c", "property": "sound speeds, the Debye temperature, and rough estimates of the thermal conductivity", "method": {"name": "Christoffel's equation for sound, starting from the crystal as relaxed in r²SCAN+D3", "program": "dft", "in_general": "The elastic constants, from strained cells in the ground state's own method, give the speeds and the Debye temperature. Cahill's model gives the conductivity of a glass, and Slack's formula a rough one for the crystal, with no scattering calculated and the anharmonicity guessed from Poisson's ratio. In our test on 51 measured crystals, with r²SCAN's elastic constants, Slack's was typically off by a factor of 2.6, either way. The ground state's own program gives the stresses. Our own scripts fit the elastic constants to them, and apply the published formulas."}, "caution": "Some of these results are doubtful; see the notes after them.", "values": {"longitudinal_sound_speed_of_a_polycrystal_in_km/s": null, "shear_sound_speed_of_a_polycrystal_in_km/s": null, "Debye_mean_of_the_sound_speeds_in_km/s": null, "highest_sound_speed_in_any_direction_in_km/s": null, "lowest_sound_speed_in_any_direction_in_km/s": null, "acoustic_impedance_of_a_polycrystal_in_MRayl": null, "Debye_temperature_from_the_elastic_constants_in_K": null, "least_lattice_thermal_conductivity_at_300_K_by_Cahill's_model_in_W/(m_K)": null, "lattice_thermal_conductivity_at_300_K_by_Slack's_formula_in_W/(m_K)": null}, "structure": {"cell": {"a": 13.4, "b": 6.596, "c": 14.295, "beta": 108.22}, "sites": [["Fe", "4e", 0.0628, 0.2062, 0.1447], ["Fe", "4e", 0.1174, 0.0027, 0.4747], ["Te", "4e", 0.1093, 0.6897, 0.2138], ["Te", "4e", 0.1958, 0.5179, 0.5204], ["Te", "4e", 0.2815, 0.2137, 0.3598], ["Te", "4e", 0.3624, 0.0325, 0.6391], ["Br", "4e", 0.3832, 0.6386, 0.7777], ["Br", "4e", 0.4334, 0.7227, 0.0413], ["O", "4e", 0.0123, 0.2429, 0.2539], ["O", "4e", 0.0368, 0.5123, 0.1044], ["O", "4e", 0.0885, 0.7031, 0.4484], ["O", "4e", 0.0973, 0.5763, 0.6355], ["O", "4e", 0.1109, 0.215, 0.0188], ["O", "4e", 0.1881, 0.0178, 0.3788], ["O", "4e", 0.2106, 0.2275, 0.7255], ["O", "4e", 0.2095, 0.0511, 0.8925], ["O", "4e", 0.228, 0.5889, 0.0915], ["O", "4e", 0.3354, 0.2368, 0.5458]], "relaxed_in": "r²SCAN+D3", "starting_structure": "a measured one from the Crystallography Open Database"}, "notes_on_the_results": {"notes": ["Sound, from the elastic constants by the DFT code's r²SCAN+D3: not settled. A strained cell lies 1.5 meV per atom lower than it would if its stress were linear in the strain, so the stresses give no reliable elastic constants. That can happen where a strain lets an open shell's orbitals or spins settle into another state, or where the crystal is near an instability."]}, "run_times": {"this_calculation": ["r²SCAN+D3 relaxation in a fixed cell for the elastic constants, 9 runs (144 atoms, 12 k-points, spin-polarised): from 7.7 min (3 steps) to 47 min (9 steps) on 16 vCPUs, summing to 4.3 h."]}}